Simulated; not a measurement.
{"formula": "W5RhIr6", "space_group": "Immm", "property": "Bader charges", "method": {"name": "r²SCAN, with Bader's analysis of the density", "program": "our DFT code", "known_error": "In our tests on over 100 crystals, our DFT code's and VASP's mean charges of an element differed by 0.01 e in the median, and by about 0.3 e at most, in perchlorates, where our DFT code's match a calculation with all the electrons."}, "notes": ["Sites are numbered by element in the order of the structure's list, and are given only where an element's atoms differ by 0.05 e or more.", "A Bader charge is not an oxidation state: in a salt it's usually smaller, and in an alloy it also counts how the atoms share the space.", "Our own script averages the atoms' charges, and gives any maximum of the density on a bond between two like atoms of a non-metal or metalloid to those atoms.", "Electrons between the atoms, as in an electride, count as an atom's unless the density has a maximum there.", "The values leave out spin–orbit coupling."], "structure": {"cell": {"a": 3.897, "b": 7.773, "c": 11.67}, "sites": [["W", "2a", 0, 0, 0], ["W", "4i", 0, 0, 0.3326], ["W", "4j", 0.5, 0, 0.1661], ["Rh", "2d", 0.5, 0, 0.5], ["Ir", "4h", 0, 0.2527, 0.5], ["Ir", "8l", 0, 0.2508, 0.1667]], "relaxed_in": "r²SCAN", "starting_structure": "a calculated one from the Alexandria database"}, "values": {"mean_charges_e": {"W": 0.98, "Rh": -0.19, "Ir": -0.78}, "charges_of_unlike_sites_e": {"W1": 0.94, "W2": 1.09, "W3": 0.89}, "mean_basin_volumes_Å3": {"W": 12.9, "Rh": 14.0, "Ir": 16.4}}, "ground_state": {"method": "r²SCAN", "program": "our DFT code", "energy_above_hull_meV_per_atom": 49, "magnetic_order": "none"}, "run_times": {"this_property": ["Our DFT code, r²SCAN single point with Bader charges (12 atoms, 540 k-points): 20 s on 16 vCPUs (Intel Xeon)."]}}